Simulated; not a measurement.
{"formula": "Na2CuScF7", "space_group": "Pnma", "property": "lattice thermal conductivity", "of": {"temperature_K": 600}, "method": {"name": "the phonons' Boltzmann equation with three-phonon, four-phonon and isotope scattering but none by spins, and wave-like tunnelling between branches, on forces from r²SCAN", "program": "The DFT code, phono3py 4.13 and FourPhonon 1.3, with our own scripts for the force constants", "known_error": "In our tests near 300 K, some in PBEsol, crystals that were too anharmonic for this method or had imaginary modes came out at 0.3 to 4 times the measured value."}, "notes": ["The forces are those of the antiferromagnetic state that was calculated, at 0 K. Heat that the spins carry is left out, and so is their scattering of phonons. That scattering would lower the lattice's part, above all where the spins are disordered. In our test at 300 K, MnF₂, MnO and MnTe, and NiO and Fe₂O₃ with a U, came out at 0.7 to 1.4 times their measured conductivities, but Cr₂O₃ at 3.4 times.", "An element's sites are numbered in the order in which the structure lists them.", "Wavevectors q are in the reciprocal axes of the conventional cell.", "The remaining notes are on the crystal's structure and ground state.", "r²SCAN can choose the wrong magnetic order, or give one to a crystal that really has none."], "caution": "Some of these results are doubtful; see the notes after them.", "values": {"conductivity_W_per_m_K": null}, "structure": {"cell": {"a": 10.191, "b": 7.183, "c": 7.534}, "sites": [["Na", "4a", 0, 0, 0], ["Na", "4c", 0.2396, 0.25, 0.28], ["Cu", "4b", 0, 0, 0.5], ["Sc", "4c", 0.2226, 0.25, 0.7541], ["F", "4c", 0.0794, 0.25, 0.5128], ["F", "4c", 0.1439, 0.25, 0.0049], ["F", "4c", 0.344, 0.25, 0.5456], ["F", "8d", 0.1247, 0.0003, 0.7379], ["F", "8d", 0.1395, 0.5578, 0.3475]], "relaxed_in": "r²SCAN", "starting_structure": "a measured one from the Crystallography Open Database"}, "ground_state": {"method": "r²SCAN", "program": "dft", "energy_above_hull_meV_per_atom": 13, "magnetic_order": "antiferromagnetic"}, "notes_on_the_results": {"notes": ["The conductivity isn't settled, since at 600 K the calculated widths of its phonons are on average 19.0% of their frequencies, counting none as over 100%, and we trust this perturbation theory only up to 8%. Without four-phonon scattering, whose calculated rates are unsure once they are so high, the mean width would be 12.5%. The fitted force constants give no imaginary phonon.", "The solution itself came to 1.15 W/(m K), as a mean over directions. That and the figures below may be far off, and count as no values. In our tests, crystals that were too anharmonic mostly came out at 0.4 to 0.9 times their measured conductivities, but CuI at 4 times. The force constants were fitted to the forces in 36 randomly displaced supercells, with Born charges found by perturbation theory with PBEsol+U, on the crystal as relaxed in that, with a U of 7 eV on Cu.", "By direction, the solution came to 1.18 W/(m K) along a, 1.20 along b and 1.06 along c.", "The heat capacity is 3.18 MJ/(m³ K). In displacements as large as classical thermal motion's, the cubic forces are 30% of the harmonic ones. The strongest bonds set that figure, which says little of a loosely held atom. Over all the modes, most of which carry little heat, the phonons' widths are on average 19.0% of their frequencies, and would be 12.5% without four-phonon scattering. Four-phonon collisions make 21% of the scattering of those that carry the heat.", "Half of the heat is carried by phonons below 54 cm⁻¹, and nine tenths below 364, in a spectrum that reaches 615. Half is carried by free paths of over 2.2 nm, in modes that hold 0.60% of the heat capacity. Half is carried by phonons that are faster than 2.5 km/s, and half by those that live longer than 0.74 ps. These medians follow whichever modes still carry the heat, so more scattering can raise them.", "By frequency, in steps of 50 cm⁻¹ from zero, the shares of the heat are 46, 27, 6, 4, 3, 2, 2, 2, 3 and 3%, with 3% above 500. By branch, counted from the lowest at each wavevector, the first 6 carry 22, 25, 14, 2, 1 and 1%, and the other 126 together 35%.", "These are the 8 modes with the largest shares of the heat on this mesh of 125 wavevectors, each with its number of equivalent wavevectors, its frequency, speed and lifetime, and their joint share: branch 2 at q = (0, 1/5, 0), ×2, 30 cm⁻¹, 3.2 km/s, 5.4 ps, 5.2%; branch 1 at q = (1/5, 0, 1/5), ×4, 32 cm⁻¹, 2.7 km/s, 4.2 ps, 4.2%; branch 3 at q = (0, 1/5, 0), ×2, 50 cm⁻¹, 5.1 km/s, 1.4 ps, 3.5%; branch 2 at q = (0, 0, 1/5), ×2, 27 cm⁻¹, 2.7 km/s, 5.2 ps, 3.3%; branch 2 at q = (1/5, 1/5, 0), ×4, 36 cm⁻¹, 3.0 km/s, 2.0 ps, 2.7%; branch 1 at q = (1/5, 1/5, 0), ×4, 33 cm⁻¹, 2.8 km/s, 2.3 ps, 2.6%; branch 3 at q = (1/5, 0, 0), ×2, 36 cm⁻¹, 5.4 km/s, 1.5 ps, 2.5%; branch 3 at q = (1/5, 1/5, 0), ×4, 61 cm⁻¹, 4.9 km/s, 0.72 ps, 2.5%. The modes nearest Γ also stand for the longer waves that the mesh misses, so their shares, and those of the lowest frequencies, depend on the mesh. The four-phonon rates are sampled at random, so the lifetime and share of a mode that is scattered mostly that way can be far off.", "It would be 7% higher without four-phonon scattering, the same with one isotope of each element, and the same by relaxation times, which treat every collision as resisting the flow. Tunnelling between modes gives 76% of it, or 0.87 W/(m K), which is left out of the shares of the heat above. Our own correction for the longest sound waves, which phono3py's mesh samples poorly, gives 4% of the conductivity. In grains of 100 nm, whose walls scatter every phonon, it is 1.13 W/(m K), or 98% as much. That includes 0.87 W/(m K) of tunnelling, which was calculated again with the walls' scattering added to the modes' widths. Of the heat in those grains, tunnelling aside, half is carried below 56 cm⁻¹ and nine tenths below 373, and the lowest three branches carry 60%. With tunnelling, the conductivity within such a grain is 1.17 W/(m K) along a, 1.19 along b and 1.05 along c. Tunnelling isn't calculated again for the mean values without four-phonon scattering and with one isotope of each element, but is held at 0.87 W/(m K).", "By the fitted force constants, the lowest optical mode at Γ is 62 cm⁻¹, with 47% of its kinetic energy on F (32% on F5) and 39% on Cu; and the lowest mode of the waves that double the cell, at q = (1/2, 0, 0), is 48 cm⁻¹, moving the atoms mostly along b, with 49% of its kinetic energy on F (14% on F5 and 14% on F4), 20% on Cu, 17% on Na and 15% on Sc. A mode can be low because its atoms are heavy, so these shares needn't show which atom is held most loosely.", "At 600 K its phonons are strongly damped. Heat then also shifts their frequencies, which is left out, and can change the value by a third or more.", "A separate calculation of its harmonic spectrum, by frozen waves, found no imaginary mode at its own wavevectors.", "The remaining notes are on the crystal's structure and ground state.", "The crystal's relaxation moved far from the starting structure.", "Its volume ends 6% smaller than in the measured structure from which it began, which is beyond the usual error.", "Without a U, the gap in r²SCAN of a compound with moments on an open d shell can be several times too narrow."]}, "run_times": {"this_property": ["Drawing of randomly displaced supercells: 3 s on 4 vCPUs (Intel Xeon).", "r²SCAN single point, 40 runs (spin-polarised): from 50 s (176 atoms, 4 k-points) to 7.5 min (220 atoms, 9 k-points) on 16 vCPUs, summing to 1.9 h.", "PBEsol+U single point, 3 runs (44 atoms, spin-polarised): from 17 s (24 k-points) to 58 s (72 k-points) on 16 vCPUs (Intel Xeon), summing to 1.7 min.", "PBEsol+U search for the lowest filling of the orbitals (44 atoms, 4 k-points, spin-polarised, light settings): 2.2 min on 4 vCPUs (Intel Xeon).", "PBEsol+U relaxation (44 atoms, 24 k-points, spin-polarised, 5 steps): 55 s on 16 vCPUs (Intel Xeon).", "PBEsol+U single point with band energies, 2 runs (44 atoms, 72 k-points, spin-polarised): 30 s (bands at 10 k-points) and 89 s (bands at 53 k-points) on 16 vCPUs (Intel Xeon).", "PBEsol+U DFPT permittivity and Born charges with their ground state (44 atoms, 24 k-points, further k-points of its own for the field's response, spin-polarised): 3.1 min on 16 vCPUs (Intel Xeon).", "phono3py and FourPhonon, phonon Boltzmann transport with three-phonon scattering and randomly sampled four-phonon processes, after a fit of force constants to given forces (44 atoms, 125 three-phonon q-points): 10 min on 16 vCPUs (Intel Xeon).", "Together these used 35 vCPU-hours."]}}